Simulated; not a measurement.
{"formula": "Y3Pd", "space_group": "Pnma", "property": "phonon spectrum", "method": {"name": "harmonic phonons by finite displacements in r²SCAN", "program": "The DFT code for the forces and phonopy 4.13 for the interpolation, with our own scripts for the force constants and sums", "known_error": "In our tests on crystals that r²SCAN makes magnetic metals, the highest optical frequency at Γ, without any longitudinal shift, was typically 4% from the measured one and at worst 19% (12 crystals), but it gave a stable ferromagnet (hcp Co) a large imaginary mode in two programs."}, "notes": ["The force constants are from frozen waves at 8 distinct wavevectors, on a superlattice that is at least 12 Å across. The softest waves were calculated again with more k-points.", "The electrons are smeared by 0.15 eV, which weakens any anomaly that comes from the Fermi surface.", "The sums over the modes are given whether or not the crystal survives to each temperature, and leave out anharmonicity, thermal expansion, the electrons' part and the spins' part.", "The k-points can move a metal's low modes far: in our tests a denser mesh raised one by half in one metal, and made a large imaginary one real in another.", "The spectrum is that of this magnetic state, and weak moments that the real metal lacks could hide an instability.", "An instability that the Fermi surface causes between the calculated wavevectors could be missed, as could a weak one to a uniform strain.", "The Debye temperature is that of a Debye spectrum with the same mean frequency, and can lie far from the usual one, which rests on the sound waves.", "The dispersion's lines are in the reciprocal axes of the conventional cell, and run from Γ up to the wave that doubles the primitive cell. A point with * is interpolated, which is least sure for the lowest branches, and can make a real mode imaginary.", "Wavevectors q are in the reciprocal axes of the conventional cell."], "caution": "The crystal's structure or ground state is in some doubt; see the notes after the results.", "structure": {"cell": {"a": 7.077, "b": 9.902, "c": 6.452}, "sites": [["Y", "4c", 0.0308, 0.25, 0.1393], ["Y", "8d", 0.1752, 0.0633, 0.6766], ["Pd", "4c", 0.3849, 0.25, 0.941]], "relaxed_in": "r²SCAN", "starting_structure": "a calculated one from the Materials Project"}, "values": {"has_imaginary_modes": false, "highest_frequency_cm-1": 168, "optical_frequencies_at_gamma_cm-1": [46, 53, 65, 65, 68, 76, 76, 78, 78, 80, 81, 85, 94, 94, 96, 97, 99, 103, 105, 106, 108, 108, 110, 112, 116, 123, 125, 126, 128, 133, 136, 136, 137, 142, 144, 144, 145, 146, 150, 154, 158, 162, 162, 162, 164], "frequencies_at_zone_boundary_cm-1": {"q = (0, 1/2, 0)": [25, 25, 37, 37, 53, 53, 72, 72, 73, 73, 78, 78, 84, 84, 89, 89, 91, 91, 101, 101, 104, 104, 104, 104, 111, 111, 115, 115, 118, 118, 125, 125, 136, 136, 136, 136, 140, 140, 148, 148, 152, 152, 159, 159, 161, 161, 163, 163], "q = (0, 0, 1/2)": [35, 35, 53, 53, 53, 53, 62, 62, 65, 65, 82, 82, 88, 88, 94, 94, 95, 95, 100, 100, 103, 103, 107, 107, 110, 110, 121, 121, 122, 122, 123, 123, 130, 130, 138, 138, 139, 139, 147, 147, 151, 151, 154, 154, 160, 160, 168, 168], "q = (1/2, 0, 1/2)": [44, 44, 56, 56, 61, 61, 62, 62, 69, 69, 73, 73, 78, 78, 92, 92, 93, 93, 100, 100, 100, 100, 117, 117, 117, 117, 121, 121, 126, 126, 127, 127, 134, 134, 137, 137, 139, 139, 144, 144, 147, 147, 148, 148, 162, 162, 163, 163], "q = (0, 1/2, 1/2)": [46, 46, 47, 47, 59, 59, 63, 63, 65, 65, 76, 76, 87, 87, 92, 92, 96, 96, 97, 97, 109, 109, 111, 111, 113, 113, 116, 116, 118, 118, 124, 124, 126, 126, 139, 139, 140, 140, 144, 144, 156, 156, 156, 156, 162, 162, 163, 163], "q = (1/2, 1/2, 0)": [49, 49, 49, 49, 59, 59, 59, 59, 73, 73, 73, 73, 88, 88, 88, 88, 98, 98, 98, 98, 109, 109, 109, 109, 115, 115, 115, 115, 126, 126, 126, 126, 131, 131, 131, 131, 138, 138, 138, 138, 155, 155, 155, 155, 161, 161, 161, 161], "q = (1/2, 0, 0)": [49, 49, 50, 50, 57, 57, 66, 66, 73, 73, 77, 77, 78, 78, 88, 88, 94, 94, 94, 94, 101, 101, 108, 108, 119, 119, 122, 122, 125, 125, 126, 126, 131, 131, 134, 134, 138, 138, 149, 149, 151, 151, 154, 154, 155, 155, 163, 163], "q = (1/2, 1/2, 1/2)": [55, 55, 55, 55, 62, 62, 62, 62, 72, 72, 72, 72, 83, 83, 83, 83, 95, 95, 95, 95, 104, 104, 104, 104, 121, 121, 121, 121, 131, 131, 131, 131, 133, 133, 133, 133, 140, 140, 140, 140, 151, 151, 151, 151, 162, 162, 162, 162]}, "dispersion_cm-1": {"(ζ, 0, 0)": {"ζ = 0": [0, 0, 0, 46, 53, 65, 65, 68, 76, 77, 78, 79, 80, 81, 85, 94, 94, 96, 97, 99, 103, 105, 106, 108, 108, 110, 112, 116, 123, 125, 126, 128, 133, 136, 136, 137, 142, 144, 144, 145, 146, 150, 154, 158, 162, 162, 162, 164], "ζ = 1/4*": [26, 26, 45, 53, 54, 64, 65, 66, 70, 75, 77, 77, 80, 84, 84, 89, 91, 94, 96, 96, 100, 103, 108, 113, 115, 116, 119, 119, 122, 125, 127, 129, 129, 131, 136, 137, 139, 144, 146, 146, 148, 151, 151, 157, 158, 160, 163, 164], "ζ = 1/2": [49, 49, 50, 50, 57, 57, 66, 66, 73, 73, 77, 77, 78, 78, 88, 88, 94, 94, 94, 94, 101, 101, 108, 108, 119, 119, 122, 122, 125, 125, 126, 126, 131, 131, 134, 134, 138, 138, 149, 149, 151, 151, 154, 154, 155, 155, 163, 163]}, "(0, ζ, 0)": {"ζ = 0": [0, 0, 0, 46, 53, 65, 65, 68, 76, 77, 78, 79, 80, 81, 85, 94, 94, 96, 97, 99, 103, 105, 106, 108, 108, 110, 112, 116, 123, 125, 126, 128, 133, 136, 136, 137, 142, 144, 144, 145, 146, 150, 154, 158, 162, 162, 162, 164], "ζ = 1/4*": [12, 19, 29, 38, 54, 56, 69, 70, 73, 76, 78, 81, 84, 84, 85, 88, 93, 98, 99, 100, 102, 104, 106, 107, 108, 110, 112, 115, 122, 122, 125, 130, 131, 134, 137, 137, 139, 144, 145, 148, 150, 151, 154, 159, 162, 162, 163, 163], "ζ = 1/2": [25, 25, 37, 37, 53, 53, 72, 72, 73, 73, 78, 78, 84, 84, 89, 89, 91, 91, 101, 101, 104, 104, 104, 104, 111, 111, 115, 115, 118, 118, 125, 125, 136, 136, 136, 136, 140, 140, 148, 148, 152, 152, 159, 159, 161, 161, 163, 163]}, "(0, 0, ζ)": {"ζ = 0": [0, 0, 0, 46, 53, 65, 65, 68, 76, 77, 78, 79, 80, 81, 85, 94, 94, 96, 97, 99, 103, 105, 106, 108, 108, 110, 112, 116, 123, 125, 126, 128, 133, 136, 136, 137, 142, 144, 144, 145, 146, 150, 154, 158, 162, 162, 162, 164], "ζ = 1/4*": [18, 28, 46, 48, 56, 57, 66, 68, 69, 71, 78, 79, 80, 85, 88, 92, 95, 96, 98, 100, 100, 101, 108, 108, 111, 113, 114, 118, 122, 122, 129, 131, 132, 135, 137, 137, 140, 144, 144, 145, 149, 153, 155, 155, 155, 163, 166, 167], "ζ = 1/2": [35, 35, 53, 53, 53, 53, 62, 62, 65, 65, 82, 82, 88, 88, 94, 94, 95, 95, 100, 100, 103, 103, 107, 107, 110, 110, 121, 121, 122, 122, 123, 123, 130, 130, 138, 138, 139, 139, 147, 147, 151, 151, 154, 154, 160, 160, 168, 168]}}, "density_of_states": {"bin_width_cm-1": 10, "percent_of_modes": [0, 0, 1, 1, 4, 5, 8, 7, 7, 9, 8, 8, 10, 11, 7, 9, 7]}, "mean_frequency_cm-1": 108, "mean_frequency_by_element_cm-1": {"Y": 113, "Pd": 94}, "debye_temperature_of_the_mean_frequency_K": 208, "widest_gap_cm-1": 0, "zero_point_energy_meV_per_atom": 20.1, "vibrational_free_energy_meV_per_atom": {"50 K": 19, "100 K": 12, "200 K": -15, "298 K": -54, "600 K": -219, "1000 K": -498}, "vibrational_entropy_J_per_K_mol_atoms": {"50 K": 6.7, "100 K": 18.2, "200 K": 33.6, "298 K": 43.2, "600 K": 60.4, "1000 K": 73.1}, "isochoric_heat_capacity_J_per_K_mol_atoms": {"50 K": 12.2, "100 K": 20.2, "200 K": 23.6, "298 K": 24.3, "600 K": 24.8, "1000 K": 24.9}, "isochoric_specific_heat_at_298_K_J_per_g_K": 0.261, "mean_on_site_force_constant_N_per_m": {"Y": 73, "Pd": 64}, "rms_displacement_along_one_axis_at_298_K_Å": {"Y": 0.106, "Pd": 0.118}, "rms_displacement_along_one_axis_at_0_K_Å": {"Y": 0.044, "Pd": 0.045}, "rms_displacement_by_axis_at_298_K_Å": {"Y": {"a": 0.102, "b": 0.109, "c": 0.107}, "Pd": {"a": 0.096, "b": 0.134, "c": 0.121}}}, "measured": ["Measured: Debye temperature 194 K (polycrystal, calorimetric, T³ term of low-temperature heat capacity)."], "ground_state": {"method": "r²SCAN", "program": "dft", "energy_above_hull_meV_per_atom": 0, "magnetic_order": "ferromagnetic"}, "notes_on_the_results": {"notes": ["The zone's boundary is listed only where a wave doubles the cell. The softest mode there has 69% of its kinetic energy on Y and 31% on Pd, and moves the atoms mostly along c.", "The spectrum has no gap wider than 6 cm⁻¹.", "The forces are those of its calculated ferromagnetic order at 0 K.", "The remaining notes are on the crystal's structure and ground state.", "DFT often gives a metal weak moments that the real one lacks, so this one's may not be real."]}, "run_times": {"this_property": ["r²SCAN single point, 61 runs (spin-polarised): from 63 s (16 atoms, 256 k-points) to 36 min (32 atoms, 128 k-points) on 16 vCPUs, summing to 11 h.", "r²SCAN single point, 6 runs (32 atoms, 256 k-points, spin-polarised): 7.6 to 22 min each on 32 vCPUs, summing to 96 min.", "phonopy, phonon spectrum and thermal properties from given force constants (16 atoms): 2 s on 4 vCPUs (AMD EPYC).", "phonopy, phonon density of states from given force constants (16 atoms): 1 s on 4 vCPUs (AMD EPYC).", "phonopy, phonon dispersion from given force constants (16 atoms): 2 s on 4 vCPUs (AMD EPYC).", "Together these used 225 vCPU-hours."]}}